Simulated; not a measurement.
{"material": "amorphous SiO₂/largely crystalline HfO₂ with an oxide layer of 50% Cs and 50% Te", "family": "dipole layers between amorphous silica and largely crystalline hafnia", "design": {"dopant": "Te", "codopant": "Cs", "share": 50}, "added_cations_1e14_per_cm2": {"Cs": 3.63, "Te": 3.63}, "method": "Learned potentials made this structure. NEP89 quenched the two films, and PET-MAD relaxed them, and then, with every mass set to 25 u, melted the middle of the stack at 5000 K, held it at 3200 K for 4.5 ps, cooled it to 1400 K in 9 ps and then to 100 K, and relaxed it. r²SCAN at 500 eV (PAW, Γ point, dipole correction) then relaxed it for up to 12 steps, towards 0.12 eV/Å. Atoms tagged 0 stayed where the potentials put them, and those tagged 2 moved as one body. The undoped stacks' and crystalline oxides' values were calculated beforehand in the DFT code, with the same PAW files. A threshold shift is the vacuum step of a blank, which is the same stack with a layer of HfO₂, less this stack's.", "check_against_measurements": "This method missed its check: for six elements, differences between mean shifts were 0.32 V off, where 0.25 was allowed and predicting no change gives 0.44. That supports a large change's direction, and not its size. The other quantities are unchecked. No measured shift was compared for Cs. No measured shift was compared for Te.", "limits": "There is no silicon channel, gate metal or fixed charge, and the layer was put at the interface by hand. The potentials have no explicit long-range electrostatics. PET-MAD's energies favour large dipoles more than r²SCAN's do, so it probably exaggerates differences between layers. The slab's free faces can set its gap. The melt's height is fixed by an assumed volume for each oxide, which the added thickness mostly repeats.", "note": "This is one small glass. Its step scatters from glass to glass by 0.6 to 1.2 V, depending on the layer, so only the mean of many is a prediction. A state's shares are as the DFT code divides it among the atoms, and another division would give other shares.", "zero_of_the_shifts": "The blank only adds HfO₂ to HfO₂, which should shift nothing, yet its vacuum step lies 0.26 ± 0.05 V from that of the stack with no layer, for an unknown cause. So the zero of these shifts is unsure by about that much, and those from the blank were mostly more negative than the measured ones.", "threshold_shift_of_all_cells_V": {"mean": -1.445, "standard_error": 0.093, "cells": 127, "mean_from_the_stack_with_no_layer": -1.183}, "r2SCAN": {"vacuum_step_hafnia_less_silica_eV": 0.253, "slab_gap_eV": 3.089, "highest_filled_state_shares": {"O": 0.96, "Si": 0.0, "Hf": 0.03, "Cs": 0.0, "Te": 0.0}, "lowest_empty_state_shares": {"O": 0.48, "Si": 0.05, "Hf": 0.01, "Cs": 0.04, "Te": 0.43}, "threshold_shift_V": -1.53, "largest_force_left_eV_per_angstrom": 0.085, "dopants": {"Cs": {"effective_coordination_number": 6.38, "oxygen_bond_angstrom": 3.164, "share_of_its_oxygens_on_Si": 0.42, "share_of_its_oxygens_on_Hf": 0.54}, "Te": {"effective_coordination_number": 3.07, "oxygen_bond_angstrom": 1.895, "share_of_its_oxygens_on_Si": 0.38, "share_of_its_oxygens_on_Hf": 0.46}}, "Si_O_Si_bridges": 43, "oxygens_on_one_Si": 10, "O_O_bonds": 0}, "structure_from_the_learned_potentials": {"cell_angstrom": [10.5, 10.5, 30.0], "elements": "O O O O O O Si O Si Si Si O O O O O Si Si Si O O O O O O Si Si Si O O O Si O O O O Si O O O O Si O O O O Si Si O O Si Si O O Si O O O O O Si Si Si Si O O O Si O O O Si O O Hf O O Hf Hf Hf O O O Hf O O O O Hf O O O Hf O O Hf O O O O Hf O Hf O O Hf O O O O O O Hf Hf Hf O Hf Hf O O O Hf Hf O Hf O O O Hf O Hf O O O O O O O O Hf Hf O O Hf O O Cs Cs Cs O O Cs O Te Te Te O O O O O Te", "tags": "010001100100101110101101100111011110100001101111011100001100000110101010222211121121122122122121222111221222211122111111122211121211212121222211111111111111111111", "positions_angstrom": [[2.609, 7.785, 8.075], [7.031, 5.61, 11.53], [5.663, 5.964, 8.292], [4.306, 8.141, 6.126], [8.296, 1.01, 5.963], [8.081, 8.256, 11.605], [9.381, 1.534, 11.171], [8.242, 5.737, 7.287], [5.286, 4.387, 8.226], [9.514, 1.219, 14.152], [10.488, 8.053, 6.24], [6.395, 3.799, 7.216], [3.236, 3.088, 11.45], [2.153, 3.563, 5.506], [5.526, 3.998, 9.757], [1.458, 9.736, 9.094], [3.107, 4.49, 12.387], [8.825, 5.439, 5.8], [1.288, 8.137, 8.87], [3.838, 4.085, 7.564], [4.853, 1.262, 10.082], [1.77, 5.448, 12.029], [0.274, 1.742, 5.796], [7.998, 0.695, 11.322], [0.435, 0.384, 17.297], [6.728, 1.001, 6.293], [0.624, 3.317, 6.041], [8.209, 4.406, 17.862], [7.923, 6.889, 9.475], [10.372, 0.354, 10.639], [6.477, 1.127, 7.921], [5.681, 0.264, 9.074], [3.18, 4.298, 13.929], [6.568, 9.716, 9.961], [5.825, 3.116, 11.97], [6.797, 8.0, 7.311], [0.417, 3.279, 9.154], [1.538, 8.068, 5.723], [9.853, 0.628, 7.991], [2.889, 5.972, 6.051], [6.051, 10.086, 5.87], [0.697, 5.879, 10.905], [1.342, 1.921, 9.195], [4.785, 4.361, 5.147], [4.418, 1.04, 12.692], [9.569, 2.742, 10.046], [4.561, 2.11, 11.488], [0.509, 0.523, 9.155], [9.567, 6.902, 5.502], [9.356, 2.488, 15.182], [7.319, 9.698, 11.379], [8.17, 6.708, 11.041], [9.976, 4.324, 5.471], [4.895, 9.647, 8.191], [7.15, 6.618, 8.104], [6.222, 2.207, 5.31], [0.781, 4.676, 9.845], [1.151, 7.325, 10.265], [7.487, 4.775, 5.037], [0.604, 3.731, 7.595], [3.409, 4.463, 6.03], [5.507, 8.925, 6.873], [6.265, 3.812, 5.596], [5.759, 4.604, 11.262], [0.312, 0.335, 14.474], [0.049, 7.833, 7.892], [9.739, 1.99, 12.672], [2.859, 7.511, 6.491], [8.171, 0.317, 14.202], [9.984, 9.557, 5.892], [6.302, 9.736, 12.648], [9.77, 0.587, 6.384], [8.884, 3.67, 22.948], [1.892, 8.921, 22.955], [7.135, 10.335, 23.434], [3.635, 1.275, 24.963], [7.136, 2.42, 20.778], [5.265, 9.765, 17.086], [0.425, 0.78, 19.312], [5.386, 2.422, 24.536], [9.28, 4.776, 16.641], [6.991, 5.378, 17.501], [3.64, 8.966, 24.914], [1.66, 8.586, 20.917], [10.426, 4.915, 21.357], [1.888, 6.199, 23.146], [7.138, 6.526, 24.958], [8.985, 4.865, 19.243], [7.136, 5.085, 23.432], [1.887, 3.671, 22.951], [3.553, 4.67, 21.364], [5.39, 3.668, 22.95], [3.636, 10.334, 23.437], [7.435, 4.994, 21.337], [8.886, 8.919, 22.952], [7.051, 1.161, 19.026], [0.138, 6.526, 24.96], [5.385, 0.948, 23.148], [7.137, 1.276, 24.958], [10.428, 7.659, 21.305], [8.832, 3.447, 20.866], [3.477, 6.035, 17.356], [8.886, 2.423, 24.534], [3.638, 3.717, 24.908], [9.011, 7.856, 19.272], [1.889, 7.67, 24.538], [1.887, 0.949, 23.147], [0.136, 1.277, 24.961], [3.639, 6.524, 24.959], [0.19, 10.188, 21.236], [1.858, 9.864, 19.4], [6.82, 0.432, 17.167], [0.137, 10.336, 23.436], [3.637, 5.085, 23.432], [5.198, 3.396, 20.766], [1.288, 3.484, 16.427], [5.656, 8.731, 20.894], [3.615, 0.64, 19.619], [7.116, 10.235, 21.247], [2.224, 7.136, 19.669], [3.682, 9.744, 21.236], [5.388, 7.671, 24.534], [1.887, 2.422, 24.536], [0.136, 8.967, 24.912], [5.317, 6.228, 18.281], [1.813, 4.502, 19.086], [8.905, 0.242, 19.313], [8.887, 0.946, 23.146], [1.968, 3.442, 20.786], [5.385, 8.92, 22.949], [8.935, 6.386, 20.689], [3.576, 2.132, 21.132], [5.388, 6.197, 23.144], [2.044, 9.016, 15.673], [7.134, 8.968, 24.908], [7.935, 2.841, 18.184], [7.137, 3.719, 24.91], [5.033, 7.203, 19.909], [0.134, 3.718, 24.907], [0.137, 5.086, 23.433], [8.888, 7.671, 24.537], [8.888, 6.198, 23.146], [7.421, 7.703, 21.188], [8.866, 9.221, 20.752], [3.526, 0.222, 17.486], [5.638, 7.866, 17.018], [4.224, 3.156, 16.518], [2.074, 9.602, 12.445], [4.286, 7.062, 14.502], [5.166, 1.918, 19.211], [5.124, 4.491, 19.19], [8.957, 8.595, 16.458], [5.174, 10.099, 15.01], [6.12, 0.721, 13.858], [1.776, 6.098, 18.182], [10.47, 4.055, 15.339], [5.474, 9.907, 19.197], [2.072, 1.948, 19.216], [0.016, 2.383, 20.588], [4.425, 5.371, 11.785], [9.652, 6.118, 11.41], [1.837, 0.307, 16.019]]}, "structure_after_r2SCAN": {"cell_angstrom": [10.5, 10.5, 30.0], "elements": "O O O O O O Si O Si Si Si O O O O O Si Si Si O O O O O O Si Si Si O O O Si O O O O Si O O O O Si O O O O Si Si O O Si Si O O Si O O O O O Si Si Si Si O O O Si O O O Si O O Hf O O Hf Hf Hf O O O Hf O O O O Hf O O O Hf O O Hf O O O O Hf O Hf O O Hf O O O O O O Hf Hf Hf O Hf Hf O O O Hf Hf O Hf O O O Hf O Hf O O O O O O O O Hf Hf O O Hf O O Cs Cs Cs O O Cs O Te Te Te O O O O O Te", "tags": "010001100100101110101101100111011110100001101111011100001100000110101010222211121121122122122121222111221222211122111111122211121211212121222211111111111111111111", "positions_angstrom": [[2.609, 7.785, 8.075], [7.058, 5.623, 11.503], [5.663, 5.964, 8.292], [4.306, 8.141, 6.126], [8.296, 1.01, 5.963], [8.096, 8.278, 11.579], [9.42, 1.562, 11.186], [8.242, 5.737, 7.287], [5.286, 4.387, 8.226], [9.616, 1.415, 14.207], [10.488, 8.053, 6.24], [6.395, 3.799, 7.216], [3.268, 3.122, 11.501], [2.153, 3.563, 5.506], [5.527, 4.014, 9.753], [1.456, 9.749, 9.06], [3.144, 4.545, 12.417], [8.825, 5.439, 5.8], [1.288, 8.15, 8.874], [3.838, 4.085, 7.564], [4.842, 1.305, 10.065], [1.792, 5.464, 12.021], [0.274, 1.742, 5.796], [8.042, 0.718, 11.314], [0.691, 0.666, 17.44], [6.728, 1.001, 6.293], [0.624, 3.317, 6.041], [8.461, 4.739, 17.948], [7.934, 6.904, 9.46], [10.41, 0.379, 10.649], [6.477, 1.127, 7.921], [5.666, 0.278, 9.089], [3.219, 4.408, 13.962], [6.531, 9.753, 10.019], [5.861, 3.148, 11.954], [6.797, 8.0, 7.311], [0.436, 3.29, 9.16], [1.538, 8.068, 5.723], [9.853, 0.628, 7.991], [2.889, 5.972, 6.051], [6.051, 10.086, 5.87], [0.717, 5.89, 10.907], [1.365, 1.933, 9.177], [4.785, 4.361, 5.147], [4.515, 1.049, 12.688], [9.592, 2.749, 10.026], [4.589, 2.136, 11.508], [0.518, 0.541, 9.158], [9.567, 6.902, 5.502], [9.412, 2.765, 15.123], [7.338, 9.735, 11.414], [8.187, 6.73, 11.03], [9.976, 4.324, 5.471], [4.895, 9.647, 8.191], [7.15, 6.618, 8.104], [6.222, 2.207, 5.31], [0.796, 4.695, 9.833], [1.16, 7.336, 10.258], [7.487, 4.775, 5.037], [0.604, 3.731, 7.595], [3.409, 4.463, 6.03], [5.507, 8.925, 6.873], [6.265, 3.812, 5.596], [5.775, 4.63, 11.258], [0.417, 0.578, 14.568], [0.049, 7.833, 7.892], [9.796, 2.065, 12.655], [2.859, 7.511, 6.491], [8.264, 0.503, 14.266], [9.984, 9.557, 5.892], [6.438, 9.794, 12.757], [9.77, 0.587, 6.384], [9.131, 4.082, 23.076], [2.138, 9.333, 23.083], [7.382, 10.746, 23.561], [3.882, 1.687, 25.09], [7.416, 2.819, 20.83], [5.496, 10.068, 17.226], [0.676, 1.176, 19.444], [5.633, 2.834, 24.664], [9.596, 5.012, 16.75], [7.272, 5.735, 17.549], [3.887, 9.378, 25.041], [1.9, 9.007, 21.07], [10.646, 5.335, 21.477], [2.135, 6.611, 23.273], [7.384, 6.937, 25.086], [9.181, 5.199, 19.356], [7.383, 5.496, 23.56], [2.134, 4.083, 23.079], [3.812, 5.051, 21.466], [5.636, 4.08, 23.077], [3.883, 10.746, 23.565], [7.663, 5.377, 21.467], [9.133, 9.331, 23.08], [7.314, 1.549, 19.088], [0.385, 6.937, 25.088], [5.632, 1.359, 23.276], [7.384, 1.688, 25.086], [10.659, 8.07, 21.346], [9.109, 3.831, 21.029], [3.692, 6.41, 17.529], [9.132, 2.834, 24.661], [3.885, 4.129, 25.035], [9.146, 8.241, 19.383], [2.136, 8.082, 24.666], [2.134, 1.361, 23.275], [0.383, 1.689, 25.088], [3.885, 6.935, 25.086], [0.436, 10.594, 21.363], [2.102, 10.25, 19.534], [7.055, 0.715, 17.262], [0.384, 10.748, 23.564], [3.884, 5.496, 23.56], [5.473, 3.777, 20.876], [1.399, 3.387, 16.48], [5.906, 9.11, 21.027], [3.864, 1.023, 19.755], [7.334, 10.624, 21.346], [2.592, 7.532, 19.884], [3.93, 10.135, 21.366], [5.634, 8.083, 24.662], [2.134, 2.834, 24.664], [0.383, 9.379, 25.039], [5.598, 6.571, 18.377], [2.003, 4.916, 19.198], [9.155, 0.649, 19.444], [9.134, 1.358, 23.273], [2.24, 3.836, 20.908], [5.632, 9.331, 23.077], [9.132, 6.773, 20.8], [3.841, 2.511, 21.25], [5.634, 6.608, 23.271], [2.205, 9.246, 15.864], [7.381, 9.38, 25.036], [8.138, 3.174, 18.176], [7.384, 4.13, 25.038], [5.418, 7.556, 19.994], [0.381, 4.13, 25.035], [0.383, 5.498, 23.561], [9.134, 8.083, 24.664], [9.134, 6.61, 23.274], [7.676, 8.108, 21.382], [9.099, 9.615, 20.874], [3.722, 0.559, 17.547], [5.853, 8.177, 17.07], [4.372, 3.499, 16.647], [2.076, 9.742, 12.629], [4.317, 7.276, 14.684], [5.424, 2.268, 19.327], [5.381, 4.833, 19.269], [9.19, 8.882, 16.601], [5.358, 10.333, 15.12], [6.266, 0.856, 13.888], [2.035, 6.565, 18.406], [10.683, 4.184, 15.434], [5.65, 10.245, 19.297], [2.329, 2.336, 19.331], [0.286, 2.78, 20.727], [4.451, 5.408, 11.778], [9.668, 6.138, 11.394], [2.079, 0.55, 16.178]]}, "run_times": ["melt and quench of 2 cells with the learned potential PET-MAD, 64 runs (162 atoms): 2,031 to 5,428 s each on 4 vCPUs (AMD EPYC, Intel Xeon).", "r²SCAN relaxation, 127 runs (162 atoms): 138 to 1,164 s each on 16 vCPUs (AMD EPYC, Intel Xeon).", "HSE06 single point, 4 runs (162 atoms): 661 to 1,314 s each on 16 vCPUs (AMD EPYC, Intel Xeon)."]}